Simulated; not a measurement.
{"formula": "CsRb2SbI6", "space_group": "R3", "property": "orbital make-up of the electronic states", "method": {"name": "r²SCAN+rVV10, with Löwdin's projections of the states", "program": "our DFT code", "known_error": "In our tests on 61 crystals, our DFT code and VASP agreed within 0.05 eV on a centre and 1 point on a share nine times in ten, but another choice of orbitals often changes a share by 10 to 60% of itself, and typically moves a centre by 0.1 eV, or by 0.3 for an early metal's d and 0.7 for a metal's p."}, "notes": ["Our DFT code projects the states on free atoms' orbitals, made orthogonal by Löwdin's method, and our own script averages over energy, so counts and shares are approximate.", "A shell's centre is the mean energy of the middle 80% of its filled states, over all its element's atoms, and its marks are the means around their 10% and 90% points. Its count includes its share of the bonds, so a formally empty shell has one too.", "Energies are from the valence-band top, and states are counted down to −17 eV. A shell may have gaps between its marks, so its centre is a mean and needn't be a level. Weight in a distant band can pull a mark far out, and the centre too.", "The shares of the highest filled and the lowest empty state are means over any states that are degenerate with them. Those within 0.3 eV can differ, since a flatter band nearby can outweigh that state.", "The rest of the states lies in shells that aren't named, such as most elements' outer s, or in no orbital, as between the atoms. Most metals' empty p shells aren't projected on, so their neighbours' counts and shares take in part of that weight.", "The empty d shell of Cs isn't projected on, so the other atoms' shares take in part of that weight.", "These states are calculated without spin–orbit coupling, which would split Cs 5p, I 5p, Rb 4p and Sb 5p.", "The remaining notes are on the crystal's structure and ground state.", "The gap of a halide in r²SCAN+rVV10 is typically 25 to 35% too narrow, by our tests.", "With spin–orbit coupling a gap in r²SCAN+rVV10 is usually too narrow, so it needn't be nearer the real one than the gap without."], "structure": {"cell": {"a": 9.046, "c": 21.684}, "sites": [["Cs", "3a", 0, 0, 0], ["Rb", "3a", 0, 0, 0.2083], ["Rb", "3a", 0, 0, 0.7318], ["Sb", "3a", 0, 0, 0.5158], ["I", "9b", 0.0005, 0.7353, 0.6], ["I", "9b", 0.0727, 0.367, 0.1046]], "relaxed_in": "r²SCAN+rVV10", "starting_structure": "a calculated one from the Alexandria database"}, "values": {"filled_shells": {"Cs 5p": {"electrons_per_atom": 6.0, "centre_eV": -7.5, "lower_mark_eV": -7.6, "upper_mark_eV": -7.4}, "Rb 4p": {"electrons_per_atom": 6.0, "centre_eV": -10.06, "lower_mark_eV": -10.1, "upper_mark_eV": -10.0}, "Sb 5s": {"electrons_per_atom": 2.0, "centre_eV": -7.81, "lower_mark_eV": -11.9, "upper_mark_eV": -0.4}, "Sb 5p": {"electrons_per_atom": 2.4, "centre_eV": null, "lower_mark_eV": null, "upper_mark_eV": -2.9}, "I 5p": {"electrons_per_atom": 5.5, "centre_eV": -1.1, "lower_mark_eV": -2.6, "upper_mark_eV": -0.4}}, "shares_within_0.3_eV_of_the_valence_band_top_percent": {"I 5p": 82, "Sb 5s": 16, "the rest": 2}, "shares_within_0.3_eV_of_the_conduction_band_bottom_percent": {"Sb 5p": 53, "I 5p": 32, "the rest": 14}, "shares_of_the_highest_filled_state_percent": {"I 5p": 82, "Sb 5s": 16, "the rest": 2}, "shares_of_the_lowest_empty_state_percent": {"Sb 5p": 52, "I 5p": 28, "the rest": 20}}, "ground_state": {"method": "r²SCAN+rVV10", "program": "our DFT code", "energy_above_hull_meV_per_atom": 76, "magnetic_order": "none"}, "notes_on_the_results": {"notes": ["Part of Sb 5p lies far down, among the s bands, which pull its lower mark down to −9.6 eV, and can pull its centre too, which comes out at −3.44 eV, so neither is given as a value.", "The highest energy at which Cs 5p holds most of the states is −7.37 eV, and the next band begins 4.25 eV above that. The highest energy at which Rb 4p holds most of the states is −9.97 eV, and the next band begins 1.65 eV above that."]}, "run_times": {"this_property": ["Our DFT code, r²SCAN+rVV10 single point with density of states (10 atoms, 4×4×4 k-mesh, 8×8×8 k-mesh for the density of states): 85 s on 16 vCPUs (Intel Xeon)."]}}